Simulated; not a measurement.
{"formula": "CoF2", "space_group": "Fm-3m", "property": "surface energy and band edges", "of": {"face": "(1 1 0)", "termination": "CoF2, with CoF2 at 1.76 Å beneath it as cut"}, "method": {"name": "r²SCAN+U (U = 2.3 eV on Co) on a slab, with HSE06 for the band edges that are marked so", "program": "dft", "known_error": "Magnets with a gap are untested, and on ten faces of other crystals ionisation energies were on average 0.8 eV too low in r²SCAN and 0.4 eV off in HSE06, and up to 1.7 and 1.1 too low. No slab in those tests had a U."}, "notes": ["The slab was started in the crystal's magnetic order, and no other was tried at the face.", "The band edges are the crystal's own, and leave out the face's states in the gap.", "The moments are sizes, for each element's outermost atoms, however deep those lie. Each is within a sphere whose radius is about 0.4 of its atom's shortest bond, so a change in that bond at the face changes the value by that alone.", "The cut breaks 22.8 Co–F (2.16 Å) bonds per nm², for the two new faces together.", "In the slab's middle, the orbitals that have a U started from the crystal's own filling. Near its faces they went on from a thinner slab's, which had started from that too. The free atoms were slightly shaken. The outer ions' other fillings weren't searched, and one may lie lower.", "The slab is bare and stoichiometric. A learned potential (PET-OMat) chose its cut and starting positions, from which r²SCAN+U relaxed it, with its middle held. A reconstruction may have been missed.", "The remaining notes are on the crystal's structure and ground state.", "In our tests on five chlorides and bromides, the gap in r²SCAN with a U was up to 1.5 eV too narrow. We have tested no fluoride, whose gap may be several eV too narrow.", "r²SCAN+U can choose the wrong magnetic order, or give one to a crystal that really has none."], "caution": "Some of these results are doubtful; see the notes after them.", "values": {"surface_energy_J_per_m2": 0.79, "ionisation_energy_eV": 6.95, "electron_affinity_eV": 2.25, "ionisation_energy_hse06_eV": 7.39, "electron_affinity_hse06_eV": 1.73, "gap_at_face_eV": 4.32, "empty_surface_states_below_conduction_bottom_eV": 0.38, "tensile_surface_stress_averaged_over_directions_N_per_m": 1.8, "outer_atoms_move_out_from_slab_middle_A": {"F": 0.03, "Co": -0.17}, "moment_within_spheres_of_topmost_atoms_μB": {"Co": 2.63}, "their_moment_within_spheres_in_the_crystal_μB": {"Co": 2.71}}, "structure": {"cell": {"a": 4.982}, "sites": [["Co", "4a", 0, 0, 0], ["F", "8c", 0.25, 0.25, 0.25]], "relaxed_in": "r²SCAN+U (U = 2.3 eV on Co)", "starting_structure": "a calculated one from the Materials Cloud three-dimensional crystals database, as copied in the data set Massive Atomic Diversity", "slab": {"atoms": 60, "thickness_A": 17.6, "surface_cell": {"a": 6.1, "b": 6.1, "gamma": 70.5}}}, "ground_state": {"method": "r²SCAN+U", "program": "dft", "energy_above_hull_meV_per_atom": 36, "magnetic_order": "antiferromagnetic"}, "notes_on_the_results": {"notes": ["Relaxed in a learned potential, the crystal itself gains a little by distorting, which may have lowered this surface energy by up to 0.04 J/m².", "In HSE06 the crystal and the slab may have their open shells in different states, so its band edges are less sure.", "The remaining notes are on the crystal's structure and ground state.", "The crystal lies 36 meV per atom above another structure of this formula, a measured one (COD 2103614) in space group P4_2/mnm."]}, "run_times": {"this_property": ["The learned potential PET-OMat, first guess at the structure, which DFT may not use (12 atoms): 9 s on 4 vCPUs (AMD EPYC).", "The learned potential PET-OMat, screening and relaxations of candidate slabs, 4 runs: from 8 s (at most 96 atoms) to 2.2 min (at most 96 atoms, 6 faces) on 16 vCPUs, summing to 5.2 min.", "r²SCAN+U relaxation in a fixed cell, 11 runs (spin-polarised): from 15 s (12 atoms, 112 k-points, 5 steps) to 33 min (168 atoms, 6 k-points, cell with vacuum, 12 steps) on 16 vCPUs (Intel Xeon), summing to 69 min.", "r²SCAN+U single point, 3 runs (spin-polarised): from 11 s (12 atoms, 112 k-points) to 52 s (36 atoms, 4 k-points, cell with vacuum) on 4 vCPUs (Intel Xeon), summing to 76 s.", "r²SCAN+U single point, 12 runs (spin-polarised): from 17 s (12 atoms, 132 k-points) to 7.6 min (168 atoms, 6 k-points, cell with vacuum) on 16 vCPUs (Intel Xeon), summing to 29 min.", "r²SCAN+U single point with band energies, 4 runs (spin-polarised, cell with vacuum): from 3.0 min (60 atoms, 16 k-points, bands at 20 k-points) to 27 min (168 atoms, 6 k-points, bands at 17 k-points) on 16 vCPUs (Intel Xeon), summing to 57 min.", "r²SCAN+U single point with band energies (12 atoms, 75 k-points, bands at 1 k-point, spin-polarised): 7 s on 4 vCPUs (Intel Xeon).", "HSE06 single point with band energies (12 atoms, 75 k-points, bands at 5 k-points, spin-polarised): 26 s on 16 vCPUs (AMD EPYC).", "HSE06 single point, 2 runs (4 k-points, spin-polarised, cell with vacuum): 16 min (36 atoms) and 25 min (48 atoms) on 16 vCPUs (Intel Xeon).", "HSE06 single point, 2 runs (108 atoms, 2 k-points, spin-polarised, cell with vacuum): 72 min to 3.2 h each on 32 vCPUs (Intel Xeon).", "Together these used 195 vCPU-hours.", "These runs were for 4 cuts of its faces together."]}}